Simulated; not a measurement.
{"formula": "Cs2SnI2Cl2", "space_group": "I4/mmm", "property": "band gap", "method": {"name": "HSE06, without phonons or spin–orbit coupling, but for the values that name the coupling", "program": "dft", "known_error": "In our tests on 31 oxides and halides of Zn, Cd, Ga, In, Ge, Sn or Sb, HSE06's gap was nearly always narrower than the measured one, by 0.55 eV on average."}, "notes": ["The change that spin–orbit coupling makes to the gap is from HSE06 made self-consistent with it.", "If this is a halide perovskite, its gap with the coupling is far too narrow: in our tests by 0.5 eV with germanium, and in static cubic cells by 1.1 to 2.1 with tin and 1.5 with lead.", "Coordinates of k are in the reciprocal axes of the conventional cell."], "structure": {"cell": {"a": 5.555, "c": 18.804}, "sites": [["Cs", "4e", 0, 0, 0.3711], ["Sn", "2a", 0, 0, 0], ["I", "4e", 0, 0, 0.1681], ["Cl", "4c", 0, 0.5, 0]], "relaxed_in": "r²SCAN+rVV10", "starting_structure": "a calculated one from the Open Quantum Materials Database"}, "values": {"band_gap_eV": 2.02, "gap_type": "direct", "valence_top_at": "zone-boundary point k = (0.5, 0.5, 0)", "conduction_bottom_at": "zone-boundary point k = (0.5, 0.5, 0)", "least_direct_gap_eV": 2.02, "band_gap_with_spin_orbit_eV": 1.84, "least_direct_gap_with_spin_orbit_eV": 1.84}, "measured": ["Measured: band gap 2.62 eV.", "Measured: optical gap 2.62 eV (powder, diffuse reflectance).", "Measured: optical gap 2.62 eV."], "ground_state": {"method": "r²SCAN+rVV10", "program": "dft", "energy_above_hull_meV_per_atom": 0, "band_gap_eV": 1.63, "band_gap_with_spin_orbit_eV": 1.46, "magnetic_order": "none"}, "run_times": {"this_property": ["HSE06 single point with band energies, 2 runs (7 atoms, bands at 1 k-point): 8 s (3×3×3 k-mesh) and 15 s (32 k-points) on 16 vCPUs (AMD EPYC).", "HSE06+SOC single point with band energies (7 atoms, 3×3×3 k-mesh, bands at 1 k-point): 68 s on 16 vCPUs (AMD EPYC).", "Together these used 24 vCPU-minutes."]}}